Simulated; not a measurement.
{"formula": "Nb3Br8", "space_group": "R-3m", "property": "the electronic and static permittivities, Born charges and optical vibrations at Γ", "method": {"name": "the dielectric response, starting from the crystal as relaxed in HSEsol", "program": "Our DFT code and perhaps", "as_run": ["Our DFT code calculated the response to a field and the vibrations at Γ by perturbation theory in HSEsol, for the relaxed crystal, in its magnetic order. The force constants come from a coarser k-mesh than usual, on which soft polar vibrations come out too soft."], "in_general": "Perturbation theory gives the electronic permittivity and, except in most magnets, the Born charges. Where it can't take the ground state's functional, another stands in. Harmonic vibrations give the ions' part. Against measurements, r²SCAN's electronic permittivity was typically 5% off (HSE06's 2%), at worst 31% high or 66% low, and the top frequency 3%. Across 120 crystals, r²SCAN's static permittivity was typically 4% off below 20, and 21% above. Our DFT code gives the electrons' response and force constants. A repeat uses VASP. Our own scripts take slopes where runs give only forces or Berry phases, impose symmetry and sum rules, find the modes, and apply Gonze and Lee's formulas."}, "caution": "Some of these results are doubtful; see the notes after them.", "structure": {"cell": {"a": 7.017, "c": 40.604}, "sites": [["Nb", "18h", 0.1343, 0.8657, 0.415], ["Br", "6c", 0, 0, 0.2177], ["Br", "6c", 0, 0, 0.367], ["Br", "18h", 0.1639, 0.8361, 0.9532], ["Br", "18h", 0.1655, 0.8345, 0.5421]], "relaxed_in": "HSEsol", "starting_structure": "a measured one from the Crystallography Open Database"}, "values": {"electronic_permittivity": null, "static_permittivity": null, "refractive_index": null, "birefringence": null, "lowest_optical_vibration_at_Γ_in_cm⁻¹": null, "highest_vibration_at_Γ_without_the_longitudinal_shift_in_cm⁻¹": null, "highest_vibration_at_Γ_with_the_longitudinal_shift_in_cm⁻¹": null}, "notes_on_the_results": {"notes": ["Our DFT code calculated the response to a field and the vibrations at Γ by perturbation theory in HSEsol, for the relaxed crystal, in its magnetic order. The force constants come from a coarser k-mesh than usual, on which soft polar vibrations come out too soft.", "This tool's values are printed only as calculated, and are too unsure to count as results. The response to a field didn't converge with the k-points of our usual mesh, and a run on a finer one gave no result.", "Electronic permittivity ε∞, with the ions held: 7.23 in the plane of a and b and 4.12 along c, with a mean of 6.19. Well below the gap and above the vibrations, the mean gives a refractive index of 2.488, and the birefringence is 0.659, with the lower index for a field along c.", "Born charges in e, as means over directions: Nb +2.17 (principal values +0.80, +1.90 and +3.81), Br1 −1.02 (principal values −1.41, −1.41 and −0.23), Br2 +0.07 (principal values −0.24, +0.22 and +0.22), Br3 −1.30 (principal values −2.98, −0.54 and −0.37), Br4 −0.56 (principal values −1.60, −0.26 and +0.18).", "Static permittivity, with the ions free and the cell held: 9.89 in the plane of a and b and 4.29 along c, with a mean of 8.02. Of the 1.83 that the ions add to the mean, 0.77 comes from the vibration at 212 cm⁻¹ (kinetic energy 61% Nb and 39% Br) and 0.58 from that at 178 cm⁻¹ (96% Br). The lowest vibration that adds 0.1 or more is at 67 cm⁻¹ (99% Br), and adds 0.15. The polar vibrations' mean frequency, weighted by what each adds and taken over inverse squares, is 147 cm⁻¹.", "Optical vibrations at Γ, without the longitudinal shift, run from 11 to 320 cm⁻¹, and number 63. The lowest one's kinetic energy is 69% Br and 31% Nb, and the highest one's 62% Nb and 38% Br. With the field that a long polar wave brings, the polar vibrations reach 319 cm⁻¹ at most, so the highest frequency is still the 320 of one that isn't polar.", "The lowest frequency is too near zero to tell whether the crystal would distort, since for such a vibration a real one under 20 cm⁻¹ can't be told from an imaginary one."], "on_the_method": {"caveats": ["This tool's values are printed only as calculated, and are too unsure to count as results.", "The lowest frequency is too near zero to tell whether the crystal would distort, since for such a vibration a real one under 20 cm⁻¹ can't be told from an imaginary one."]}}, "run_times": {"this_calculation": ["Our DFT code, HSEsol DFPT Γ-point phonons with their ground state (22 atoms, 16 k-points, spin-polarised): 7.1 h on 32 vCPUs (Intel Xeon).", "Our DFT code, HSEsol single point (22 atoms, 16 k-points, spin-polarised): 3.5 min on 16 vCPUs (AMD EPYC).", "Our DFT code, HSEsol DFPT permittivity and Born charges with their ground state (22 atoms, 16 k-points, spin-polarised): 73 min on 32 vCPUs (Intel Xeon).", "Our DFT code, HSEsol DFPT permittivity and Born charges with their ground state, unfinished (22 atoms, 50 k-points, spin-polarised): 10 h on 32 vCPUs (Intel Xeon).", "Together these used 586 vCPU-hours."]}}